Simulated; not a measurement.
{"formula": "La2(SeO3)3", "space_group": "Pnma", "property": "point defect", "of": {"defect": "C on O's site", "site": ["O", "8d", 0.0572, 0.6557, 0.7618]}, "method": {"name": "DD-RSH-CAM supercell at one k-point, with the atoms held where r²SCAN left them after a search in PBEsol, and corrected for its size", "program": "VASP 6.6.1, with our DFT code for the band gap and the permittivities, and pydefect 0.10.1 for the correction", "known_error": "Four deep acceptors' levels were 0.4 to 1.2 eV deeper than measured."}, "notes": ["In our tests on nine oxides of Zn, Cd or main-group metals, DD-RSH-CAM's gap was always wider than the measured one, by 0.7 eV on average. So this gap may be too wide, and levels may lie nearer one edge or both than is given.", "The remaining notes are on the crystal's structure and ground state.", "The gap in r²SCAN is typically 20 to 30% too narrow, by our tests."], "caution": "Some of these results are doubtful; see the notes after them.", "structure": {"cell": {"a": 8.476, "b": 14.327, "c": 7.1}, "sites": [["La", "8d", 0.1987, 0.0639, 0.1813], ["Se", "4c", 0.4572, 0.25, 0.408], ["Se", "8d", 0.0478, 0.1245, 0.68], ["O", "4c", 0.1565, 0.25, 0.0682], ["O", "8d", 0.0572, 0.6557, 0.7618], ["O", "8d", 0.0745, 0.0403, 0.8508], ["O", "8d", 0.1149, 0.575, 0.413], ["O", "8d", 0.2004, 0.0974, 0.534]], "relaxed_in": "r²SCAN", "starting_structure": "a measured one from the Crystallography Open Database"}, "values": {"host_band_gap_eV": 6.57, "stable_charges": null, "transition_levels": [{"charges": "+4/+2", "above_valence_band_eV": 2.15, "below_conduction_band_eV": 4.41}, {"charges": "+2/+1", "above_valence_band_eV": 2.64, "below_conduction_band_eV": 3.93}, {"charges": "+1/0", "above_valence_band_eV": 3.23, "below_conduction_band_eV": 3.33}, {"charges": "0/-2", "above_valence_band_eV": null, "below_conduction_band_eV": null}]}, "ground_state": {"method": "r²SCAN", "program": "our DFT code", "energy_above_hull_meV_per_atom": 0, "magnetic_order": "none"}, "notes_on_the_results": {"notes": ["Charges from +4 to −2 were calculated, in a supercell of 112 atoms whose images lie 11.1 Å apart. There, at one mean-value k-point, away from Γ, VASP relaxed 25 defect structures with PBEsol, and then, with r²SCAN, the best at each charge that the defect held. A relaxation stops, often at its first step in the second functional, once it is predicted to gain under 4 meV more in the first or 8 meV in the second, and that gain is counted. One that runs out of steps may have up to 50 meV left. The size correction (after Kumagai and Oba) uses a static permittivity of 11.0 to 12.3 by axis. Of three sites it is on the one that is lowest at a charge of −2, by 1.21 and 1.23 eV in PBEsol. Its other charges were started only there, and on another site its levels may differ. Of the five sites that O has, only three were calculated.", "VASP then ran DD-RSH-CAM on seven of the defect's structures and on the perfect cell, with the atoms held. Those are the states that were stable in r²SCAN or might become so, and the hybrid hasn't tested any other charge. The valence-band top is the perfect cell's highest level, moved by r²SCAN's step from its k-point to the true top, and the gap of 6.6 eV is DD-RSH-CAM's by our DFT code. DD-RSH-CAM's share of exact exchange falls from 100% at short range to 28% at long range, which is the inverse of the crystal's electronic permittivity, and is half way between at 0.4 Å.", "The study in r²SCAN has these doubts. At a charge of −2, but for the move of the conduction-band bottom to HSE06's, electrons are bound hardly more deeply than in the perfect crystal, if at all, and may lie on the host. So that charge isn't counted. Whether a charge more negative than 0 is stable isn't known, since that turns on an energy that this method can't give. The hybrid ran only on its structures, so a level beside a charge of −2 isn't settled here either.", "As the Fermi level rises through the gap, the defect's charge seems to go from +4 to +2, then +1, then 0, then −2. (+4/+2) lies 2.15 eV above the valence-band top and 4.41 eV below the conduction-band bottom. It takes more than one electron at once (negative U), and there the charge +3 lies 0.37 eV higher. (+2/+1) lies 2.64 eV above the valence-band top and 3.93 eV below the conduction-band bottom. (+1/0) lies 3.23 eV above the valence-band top and 3.33 eV below the conduction-band bottom. (0/−2) isn't settled, and came out 4.70 eV above the valence-band top and 1.86 eV below the conduction-band bottom. It takes more than one electron at once (negative U), and there the charge −1 lies 0.52 eV higher.", "Counting from the valence-band top, the study from r²SCAN's energies, in HSE06's gap of 5.1 eV, has (+4/+2) at 1.26 eV; (+2/+1) at 1.54 eV; (+1/0) at 2.20 eV; (0/−2) at 3.50 eV. That puts (+4/+2) 3.80 eV, (+2/+1) 3.52 eV, (+1/0) 2.85 eV and (0/−2) 1.56 eV below HSE06's conduction-band bottom. Not all of that study's levels are settled.", "At a charge of −2, it has 2 O at 1.26 Å, where O had 1 Se at 1.71 Å and 2 La at 2.52 to 2.57 Å (of which 2 La are now 2.94 to 3.66 Å away and 1 Se is now 1.92 Å away), and lies 0.8 Å off the site, and one O atom has moved 2.5 Å towards the defect's site. At a charge of 0, it has 2 O at 1.27 Å, where O had 1 Se at 1.71 Å and 2 La at 2.52 to 2.57 Å (of which 2 La are now 2.92 to 3.44 Å away and 1 Se is now 1.91 Å away), and lies 0.9 Å off the site, and one O atom has moved 2.6 Å towards the defect's site. At a charge of +1, with one unpaired electron and 78% of the atoms' spin on one Se and one O, it has 2 O at 1.26 to 1.29 Å, where O had 1 Se at 1.71 Å and 2 La at 2.52 to 2.57 Å (of which 2 La are now 2.92 to 3.45 Å away and 1 Se is now 1.91 Å away), and lies 0.9 Å off the site, and one O atom has moved 2.5 Å towards the defect's site. At a charge of +2, it has 2 O at 1.26 to 1.28 Å, where O had 1 Se at 1.71 Å and 2 La at 2.52 to 2.57 Å (of which 2 La are now 2.91 to 3.42 Å away and 1 Se is now 1.92 Å away), and lies 0.8 Å off the site, and one O atom has moved 2.4 Å towards the defect's site. At a charge of +4, it has 2 O at 1.24 to 1.27 Å, where O had 1 Se at 1.71 Å and 2 La at 2.52 to 2.57 Å (of which 2 La are now 2.84 to 3.58 Å away and 1 Se is now 2.00 Å away), and lies 1.1 Å off the site, and 2 O atoms have moved 1.8 to 2.0 Å off their sites.", "At a charge of +4, DD-RSH-CAM leaves a force of 3.1 eV/Å, net of any in the perfect cell, on an atom, so that state might gain up to some tenths of an eV by relaxing.", "Much of the conduction-band bottom lies on La, whose 4f levels r²SCAN misplaces, so the defect's levels are less sure than usual.", "No charge more positive than +4 was calculated, though it may reach one, so a level may be missing. Only the nearest neighbours are listed, so longer bonds may be left out.", "The remaining notes are on the crystal's structure and ground state.", "Learned potentials relaxed some other structures of this formula and put them higher, and DFT didn't calculate them, so one may still be lower."]}, "run_times": {"this_property": ["Our DFT code, r²SCAN DFPT permittivity and Born charges with their ground state (56 atoms, 12 k-points, further k-points of its own for the field's response): 57 s on 16 vCPUs (AMD EPYC).", "Our DFT code, RPA@r²SCAN dielectric matrix at one q-point with its ground state (56 atoms, 2 k-points, 3,597 empty bands, 100 eV screening cutoff): 6.5 min on 16 vCPUs (AMD EPYC).", "Our DFT code, DD-RSH-CAM single point (56 atoms, 8 k-points): 6.0 min on 32 vCPUs (AMD EPYC).", "Our DFT code, DD-RSH-CAM's screened stand-in single point with band energies (56 atoms, 8 k-points, bands at 1 k-point): 7.9 min on 32 vCPUs (AMD EPYC).", "Our DFT code, r²SCAN single point (56 atoms, 12 k-points): 23 s on 4 vCPUs (AMD EPYC).", "Our DFT code, HSE06 single point with band energies (56 atoms, 8 k-points, bands at 1 k-point): 6.2 min on 32 vCPUs (AMD EPYC).", "Our DFT code, r²SCAN single point with band energies (56 atoms, 24 k-points, bands at 4 k-points): 18 s on 16 vCPUs (AMD EPYC).", "Our DFT code, r²SCAN DFPT Γ-point phonons, permittivity and Born charges with their ground state (56 atoms, 12 k-points, further k-points of its own for the field's response): 3.9 min on 16 vCPUs (AMD EPYC).", "pydefect, finite-size charge corrections, 36 runs: 2 to 4 s each on 4 vCPUs, summing to 78 s.", "Its runs, timed or not, include those on the perfect crystal, and the semilocal search for the defect's structures."]}}